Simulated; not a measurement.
{"formula": "GaAlAs2", "space_group": "R3m", "property": "electric field gradients and quadrupole couplings", "method": {"name": "r²SCAN", "program": "dft", "known_error": "In our tests on 74 crystals, 83 quadrupole couplings of various elements lay typically 10% from the measured ones, and within 25% four times in five, though small ones can be far off."}, "notes": ["The gradients are for atoms at rest. Vzz is the tensor's principal value of largest size. A coupling is the size of eQVzz/h, for the isotope's tabulated quadrupole moment Q (Stone, IAEA, INDC(NDS)-0833, 2021). A site's number counts its element's sites in the structure's order.", "The remaining notes are on the crystal's structure and ground state.", "The gap in r²SCAN is typically 20 to 30% too narrow, by our tests."], "structure": {"cell": {"a": 4.012, "c": 19.652}, "sites": [["Ga", "3a", 0, 0, 0], ["Al", "3a", 0, 0, 0.4995], ["As", "3a", 0, 0, 0.125], ["As", "3a", 0, 0, 0.6247]], "relaxed_in": "r²SCAN", "starting_structure": "a calculated one from the Materials Project"}, "values": {"sites": {"Ga": {"Vzz_1e21_V_per_m2": 0.107, "asymmetry": 0.0, "isotope": "69Ga", "quadrupole_coupling_size_MHz": 0.441, "highest_NQR_line_MHz": 0.221}, "Al": {"Vzz_1e21_V_per_m2": 0.03, "asymmetry": 0.0, "isotope": "27Al", "quadrupole_coupling_size_MHz": 0.107, "highest_NQR_line_MHz": 0.032}, "As1": {"Vzz_1e21_V_per_m2": 4.88, "asymmetry": 0.0, "Vzz_axis": "along c (towards a neighbouring Ga)", "isotope": "75As", "quadrupole_coupling_size_MHz": 36.7, "highest_NQR_line_MHz": 18.4}, "As2": {"Vzz_1e21_V_per_m2": -4.8, "asymmetry": 0.0, "Vzz_axis": "along c (towards a neighbouring Al)", "isotope": "75As", "quadrupole_coupling_size_MHz": 36.1, "highest_NQR_line_MHz": 18.0}}}, "ground_state": {"method": "r²SCAN", "program": "dft", "energy_above_hull_meV_per_atom": 3, "magnetic_order": "none"}, "notes_on_the_results": {"notes": ["By Löwdin's projections, As1's p orbital along the axis of Vzz holds 1.24 electrons, and the two across it 1.30 each on average; As2's p orbital along the axis of Vzz holds 1.27 electrons, and the two across it 1.21 each on average. These counts move charge from anions to cations, so they compare only between sites with like neighbours, and to about 0.03 electron. In our tests an imbalance of under 0.2 electron followed the gradient poorly."]}, "run_times": {"this_property": ["r²SCAN single point with electric field gradients (4 atoms, 500 k-points): 7 s on 4 vCPUs (Intel Xeon).", "r²SCAN single point (4 atoms, 500 k-points): 10 s on 4 vCPUs (Intel Xeon).", "Together these used 68 vCPU-seconds."]}}